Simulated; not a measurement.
{"formula": "C4H4AgF4N2NbO", "space_group": "Cmce", "property": "spin–orbit splittings at the band edges", "method": {"name": "r²SCAN with spin–orbit coupling", "program": "dft", "known_error": "In our tests on 11 semiconductors with no atom heavier than tellurium, r²SCAN's split-off energies were typically 5% under the measured ones (in Carrier and Wei, arXiv:cond-mat/0403409), while its gaps are usually too narrow, and its spin splittings have had only one test against measurement (Sakano et al., arXiv:1205.3005)."}, "notes": ["The bands, and so the gap, were made self-consistent with spin–orbit coupling, with no atom moved.", "The crystal has an inversion, which with time reversal keeps every level twofold, so no band's spins are split.", "Coordinates of k are in the reciprocal axes of the conventional cell.", "The remaining notes are on the crystal's structure and ground state.", "r²SCAN+rVV10 puts Cu's and Ag's filled d levels too high, so such a compound's gap is typically 0.6 to 1.1 eV too narrow, and can close."], "values": {"r²SCAN_gap_without_the_coupling_eV": 1.52, "r²SCAN_gap_with_the_coupling_eV": 1.5, "valence_top_at": "zone-boundary point k = (1, 0, 0)", "conduction_bottom_at": "zone-boundary point k = (1, 0, 0)", "valence_spin_splitting_meV": 0, "valence_spin_splitting_coefficient_α_eV_Å": 0, "conduction_spin_splitting_meV": 0, "conduction_spin_splitting_coefficient_α_eV_Å": 0}, "structure": {"cell": {"a": 14.135, "b": 7.685, "c": 14.794}, "sites": [["Ag", "8f", 0, 0.2295, 0.0267], ["Nb", "8f", 0, 0.038, 0.7434], ["C", "16g", 0.1899, 0.2252, 0.4315], ["C", "16g", 0.2132, 0.2149, 0.0816], ["O", "8f", 0, 0.2326, 0.2191], ["N", "16g", 0.153, 0.2399, 0.013], ["H", "16g", 0.1414, 0.2043, 0.3761], ["H", "16g", 0.184, 0.1856, 0.1476], ["F", "8f", 0, 0.0449, 0.3801], ["F", "8f", 0, 0.0654, 0.8734], ["F", "16g", 0.135, 0.0086, 0.7444]], "relaxed_in": "r²SCAN+rVV10", "starting_structure": "a measured one from the Crystallography Open Database"}, "ground_state": {"method": "r²SCAN+rVV10", "program": "dft", "energy_above_hull_meV_per_atom": 202, "magnetic_order": "none"}, "notes_on_the_results": {"notes": ["Without the coupling, neither edge is a threefold level that lies clear of the other bands, so no split-off energy is given."]}, "run_times": {"this_property": ["r²SCAN single point, 2 runs (68 atoms): 9 s (18 k-points) and 18 s (48 k-points) on 16 vCPUs (AMD EPYC).", "r²SCAN single point with band energies, 3 runs (68 atoms, 18 k-points): from 15 s (bands at 16 k-points) to 29 s (bands at 54 k-points) on 16 vCPUs (AMD EPYC), summing to 68 s.", "r²SCAN+SOC single point with band energies (68 atoms, 18 k-points, with a search for the band edges over many further k-points): 65 s on 16 vCPUs (Intel Xeon).", "Together these used 43 vCPU-minutes."]}}